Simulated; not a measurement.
{"formula": "SrC2O2N2", "space_group": "R3c", "property": "surface energy and band edges", "of": {"face": "(1 1 -2 3)", "terminations": ["O (out of ON), with N (out of CO2N) at 0.14 Å, CO2 (out of C2O2) at 0.46 Å, C (out of CN) at 0.67 Å, N at 0.95 Å, C (out of CO) at 1.10 Å and ON at 1.20 Å beneath it as cut", "O (out of CO), with N (out of CN) at 0.33 Å, C (out of C2O2) at 0.51 Å, CO2 (out of CO2N) at 0.88 Å, N (out of ON) at 1.07 Å and CON at 1.29 Å beneath it as cut"]}, "method": {"name": "r²SCAN on a slab", "program": "dft"}, "notes": ["The cut isn't flat, but goes round some atoms.", "The cut breaks 10.6 Sr–O (2.53 to 3.06 Å) and 2.7 Sr–N (2.59 to 2.60 Å) bonds per nm², for the two new faces together.", "The slab's two sides differ, so its energy and stress are their means, and any pair of numbers is in the order of the terminations.", "The slab is bare and stoichiometric. A learned potential (PET-OMat) chose its cut.", "The remaining notes are on the crystal's structure and ground state.", "The gap in r²SCAN is typically 20 to 30% too narrow, by our tests."], "caution": "Some of these results are doubtful; see the notes after them.", "structure": {"cell": {"a": 11.914, "c": 12.56}, "sites": [["Sr", "18b", 0.0049, 0.3573, 0], ["C", "18b", 0.1204, 0.022, 0.1416], ["C", "18b", 0.1263, 0.0423, 0.8811], ["O", "18b", 0.141, 0.4278, 0.8132], ["O", "18b", 0.1704, 0.4175, 0.5421], ["N", "18b", 0.023, 0.1247, 0.6405], ["N", "18b", 0.0442, 0.1306, 0.3827]], "relaxed_in": "r²SCAN", "starting_structure": "a measured one from the Crystallography Open Database", "slab": {"atoms": 252, "thickness_A": 20.6, "surface_cell": {"a": 8.05, "b": 18.67, "gamma": 87.7}}}, "values": {"mean_surface_energy_J_per_m2": null, "ionisation_energy_eV": null, "electron_affinity_eV": null}, "ground_state": {"method": "r²SCAN", "program": "dft", "energy_above_hull_meV_per_atom": 0, "magnetic_order": "none"}, "notes_on_the_results": {"notes": ["As cut, the slab has an electric field inside, from a polar cut or from charge that passes between its sides, and it wasn't relaxed. Another termination of this face needn't have one. Such a field tilts a slab's levels, and makes its energy depend on its thickness. So its figures are unreliable, and none is given as a value."], "on_the_method": {"known_error": "None applies, since it gives no value."}}, "run_times": {"this_property": ["The learned potential PET-OMat, first guess at the structure, which DFT may not use (42 atoms): 10 s on 4 vCPUs (Intel Xeon).", "The learned potential PET-OMat, screening and relaxations of candidate slabs, 8 runs: from 13 s (at most 128 atoms) to 16 min (at most 200 atoms, 6 faces) on 16 vCPUs, summing to 53 min.", "r²SCAN single point, 13 runs: from 19 s (84 atoms, 4 k-points, cell with vacuum) to 14 min (252 atoms, 21 k-points, cell with vacuum) on 16 vCPUs (AMD EPYC), summing to 62 min.", "r²SCAN single point (42 atoms, 32 k-points): 21 s on 4 vCPUs (AMD EPYC).", "r²SCAN single point, 4 runs (42 atoms): from 17 s (24 k-points) to 61 s (30 k-points) on 4 vCPUs, summing to 3.0 min.", "r²SCAN single point (84 atoms, 6 k-points, cell with vacuum): 24 s on 16 vCPUs (AMD EPYC).", "r²SCAN relaxation in a fixed cell (84 atoms, 4 k-points, cell with vacuum, 6 steps): 4 s on one H100 GPU.", "r²SCAN relaxation in a fixed cell (126 atoms, 4 k-points, cell with vacuum, 8 steps): 73 s on 16 vCPUs (AMD EPYC).", "r²SCAN single point with band energies (126 atoms, 6 k-points, bands at 17 k-points, cell with vacuum): 2.3 min on 16 vCPUs (AMD EPYC).", "r²SCAN single point with band energies (42 atoms, 3×3×3 k-mesh, bands at 1 k-point): 20 s on 4 vCPUs (AMD EPYC).", "HSE06 single point with band energies (42 atoms, 3×3×3 k-mesh, bands at 1 k-point): 48 s on 16 vCPUs (AMD EPYC).", "HSE06 single point (84 atoms, 4 k-points, cell with vacuum): 2.0 min on 16 vCPUs (AMD EPYC).", "Together these used 33 vCPU-hours and 4 s of an H100.", "These runs were for 7 cuts of its faces together."]}}